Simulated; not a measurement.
{"property": "binding energies and charge levels of a defect pair", "host": "monoclinic ZrO₂", "formula": "ZrO2", "space_group": "P2_1/c", "defect": "Cl on a site of O next to Si on a site of Zr", "symbol": "Cl_O–Si_Zr", "method": "The defects' values and the gaps are calculated by DFT, and not measured. The main ones are the hybrid HSE06's, with PBE0's and r²SCAN's beside them where those were obtained. The program is the DFT code, a plane-wave PAW code, at 420 eV, with one mean-value k-point in each supercell. In every functional the cell is held at r²SCAN's lattice, and the host's sites and the distances between them are r²SCAN's. At each charge r²SCAN relaxed many starts in the small cell (sites, bonds made or broken, spins and random moves), and the best of those in the main cell. HSE06 then relaxed the best few at the charges that might be stable, with further starts where a carrier might settle on one atom. PBE0, whose gap is wider, relaxed HSE06's lowest states again. Charged cells have Kumagai and Oba's correction (Phys. Rev. B 89, 195205), by our own code, with the static permittivity. Band edges are the perfect crystal's in the same functional, a hybrid's from a coarse mesh plus r²SCAN's change to a fine one, and they aren't shifted to the measured gap. A hybrid's band edges have the atoms where its own relaxed perfect supercell has them. As a check of the size, r²SCAN's lowest structures were relaxed again in the large cell. There is no spin–orbit coupling, dispersion term or vibrational energy. Each run's spin is collinear and fixed. Open shells with no net spin were tried only on dangling bonds in a covalent crystal, or where some moments had turned over by themselves. Holes on separate anions were mostly tried only with parallel spins, so their net spin is undecided.", "known_error": "Against 60 measured levels of pairs, most of them in Si and none a deep one in an oxide, this method's HSE06 missed by 0.09 eV on average and by at most 0.42, so close levels or spins may be in the wrong order, and 14 of the 60 came out metastable or at or beyond a band's edge. Against 18 measured binding energies HSE06 missed by 0.21 eV on average and by at most 0.74, nearly always binding too strongly. Other functionals' values weren't checked against measurements. Levels in wide-gap oxides and nitrides are probably less sure, since they move with the share of exact exchange. The large cell moved about 95% of r²SCAN's levels and bindings by 0.09 eV or less, though it tends to move a layered host's further. Searching 61 defects again, with three times the random moves, found a lower state in HSE06 for 5 of them, by 0.2 to 0.5 eV, and at 7 of 183 stable charges.", "definitions": "The two parts are nearest neighbours of their kinds of site, and an interstitial lies beside its partner or on an atom beside it. A binding energy is the separate parts' energy less the pair's, so it's positive where they attract. At a fixed charge the parts share it in the cheapest way that their counted states allow, which may leave a hole (h⁺) or an electron (e⁻) to the crystal. At a given Fermi level each has its own stable charge, and electrons come and go at that level. A neutral defect is the lowest of its neutral state and its charged ones with their carriers given to the crystal, at the band's edge or self-trapped. Each charge has the lowest sites, shape and spin that were found for it, so a level may join states on unlike sites. Levels are thermodynamic. Stable charges, structures and unlabelled values are HSE06's. A level at or just beyond an edge is of a localised state, and may lie inside the real gap, above all where HSE06's is too narrow. Another functional's values are for the same charges, from its own valence band, and may lie outside its own gap. They're left out where no such state was obtained in it, or its lowest isn't counted. A state isn't counted if a carrier has over 30% of its weight spread on the far half of the atoms, so shallow, hydrogen-like levels are missing, and such a donor or acceptor shows as charged across the gap. Nor is one in which the host breaks down at an extreme charge, by joining its anions with more holes than the parts bring or by further atoms leaving their sites, though most that have a milder charge's shape do count, as do most pairs with v_O at +2. Such states weren't searched in full. Where a note says that a state is so much lower as another defect, with its parts further apart or in a distorted cell, that is before any charge correction. A state's energy is its cell's less the perfect cell's, with its electrons exchanged at the valence band's top and no reservoir for its atoms. Its nearest atoms are in Å from its middle. An atom's moment is the spin in its share of the cell, which can be a neighbour's dangling bond's. A small v is a vacancy.", "notes_with_values_in_HSE06_unless_they_name_another_method": ["Some of these results are doubtful; see the notes after them."], "band_gap_eV": {"HSE06": 5.29, "PBE0": 6.04, "r2SCAN": 4.16}, "binding_energies": {"at_fixed_charge": [{"reaction": "Cl_O(+3) + Si_Zr(+1) + h⁺ → Cl_O–Si_Zr(+5)", "doubt": "Undecided, since in HSE06 it would move by +1.1 eV with the rearranged states that aren't counted.", "binding_eV": {"HSE06": 0.97}}, {"reaction": "Cl_O(+2) + Si_Zr(+1) → Cl_O–Si_Zr(+3)", "doubt": "Undecided, since in HSE06 it would move by +0.3 eV with the rearranged states that aren't counted.", "binding_eV": {"HSE06": 1.38, "PBE0": 1.38}}, {"reaction": "Cl_O(+1) + Si_Zr(0) → Cl_O–Si_Zr(+1)", "binding_eV": {"HSE06": 1.51, "PBE0": 1.51, "r2SCAN": 1.49, "r2SCAN_in_the_large_cell": 1.49}}, {"reaction": "Cl_O(+1) + Si_Zr(-2) → Cl_O–Si_Zr(-1)", "binding_eV": {"HSE06": 1.34, "PBE0": 1.35, "r2SCAN": 1.44, "r2SCAN_in_the_large_cell": 1.49}}], "by_fermi_level_in_HSE06": [{"fermi_level": "the host's own trapped hole's", "reaction": "Cl_O(+3) + Si_Zr(+1) → Cl_O–Si_Zr(+5) + e⁻", "doubt": "Undecided, since in HSE06 it would move by +1.1 eV with the rearranged states that aren't counted.", "binding_eV": {"HSE06": 0.97}}, {"fermi_level": "mid-gap", "reaction": "Cl_O(+1) + Si_Zr(0) → Cl_O–Si_Zr(+1)", "binding_eV": {"HSE06": 1.51}}, {"fermi_level": "the conduction band's bottom", "reaction": "Cl_O(-1) + Si_Zr(-2) → Cl_O–Si_Zr(-1) + 2 e⁻", "binding_eV": {"HSE06": 0.79}}], "between_neutral_defects_in_HSE06": {"binding_eV": {"HSE06": 1.38}, "with_their_carriers_in_the_crystal": []}}, "stable_charges_in_HSE06": [5, 3, 1, -1], "charge_transition_levels": [{"transition": "(+5/+3)", "above_valence_band_eV": {"HSE06": 0.28, "PBE0": 0.65}, "below_conduction_band_in_HSE06_eV": 5.01}, {"transition": "(+3/+1)", "above_valence_band_eV": {"HSE06": 0.54, "PBE0": 0.92}, "below_conduction_band_in_HSE06_eV": 4.75}, {"transition": "(+1/-1)", "above_valence_band_eV": {"HSE06": 4.9, "PBE0": 5.29, "r2SCAN": 4.1, "r2SCAN_in_the_large_cell": 4.09}, "below_conduction_band_in_HSE06_eV": 0.39}], "levels_of_metastable_charges_between": [{"transition": "(+5/+4)", "above_valence_band_eV": {"HSE06": 0.33, "r2SCAN": -0.56}, "below_conduction_band_in_HSE06_eV": 4.96}, {"transition": "(+4/+3)", "above_valence_band_eV": {"HSE06": 0.23}, "below_conduction_band_in_HSE06_eV": 5.06}, {"transition": "(+3/+2)", "above_valence_band_eV": {"HSE06": 0.61}, "below_conduction_band_in_HSE06_eV": 4.67}, {"transition": "(+2/+1)", "above_valence_band_eV": {"HSE06": 0.46, "r2SCAN": -0.11}, "below_conduction_band_in_HSE06_eV": 4.83}, {"transition": "(+1/0)", "above_valence_band_eV": {"HSE06": 5.01, "r2SCAN": 4.23}, "below_conduction_band_in_HSE06_eV": 0.28}, {"transition": "(0/-1)", "above_valence_band_eV": {"HSE06": 4.79, "r2SCAN": 3.96}, "below_conduction_band_in_HSE06_eV": 0.5}], "parts_alone": {"Cl_O": {"stable_charges_in_HSE06": [3, 1, 0, -1], "charge_transition_levels": [{"transition": "(+3/+1)", "above_valence_band_eV": {"HSE06": 0.59, "PBE0": 0.96, "r2SCAN": -0.18, "r2SCAN_in_the_large_cell": -0.17}, "below_conduction_band_in_HSE06_eV": 4.7}, {"transition": "(+1/0)", "above_valence_band_eV": {"HSE06": 4.89, "PBE0": 5.29, "r2SCAN": 4.05, "r2SCAN_in_the_large_cell": 4.04}, "below_conduction_band_in_HSE06_eV": 0.4}, {"transition": "(0/-1)", "above_valence_band_eV": {"HSE06": 5.13, "PBE0": 5.55, "r2SCAN": 4.22, "r2SCAN_in_the_large_cell": 4.22}, "below_conduction_band_in_HSE06_eV": 0.15}], "levels_of_metastable_charges_between": [{"transition": "(+3/+2)", "above_valence_band_eV": {"HSE06": 0.77, "PBE0": 1.14, "r2SCAN": -0.15, "r2SCAN_in_the_large_cell": -0.14}, "below_conduction_band_in_HSE06_eV": 4.52}, {"transition": "(+2/+1)", "above_valence_band_eV": {"HSE06": 0.41, "PBE0": 0.79, "r2SCAN": -0.22, "r2SCAN_in_the_large_cell": -0.21}, "below_conduction_band_in_HSE06_eV": 4.88}]}, "Si_Zr": {"stable_charges_in_HSE06": [1, 0, -1, -2], "charge_transition_levels": [{"transition": "(+1/0)", "above_valence_band_eV": {"HSE06": 0.79, "PBE0": 1.18, "r2SCAN": 0.15, "r2SCAN_in_the_large_cell": 0.14}, "below_conduction_band_in_HSE06_eV": 4.5}, {"transition": "(0/-1)", "above_valence_band_eV": {"HSE06": 4.77, "PBE0": 5.15, "r2SCAN": 3.94, "r2SCAN_in_the_large_cell": 3.98}, "below_conduction_band_in_HSE06_eV": 0.51}, {"transition": "(-1/-2)", "above_valence_band_eV": {"HSE06": 4.86, "PBE0": 5.26, "r2SCAN": 4.2, "r2SCAN_in_the_large_cell": 4.2}, "below_conduction_band_in_HSE06_eV": 0.42}]}}, "states": [{"method": "HSE06", "charge": 5, "stable_for_fermi_levels_eV": [0.0, 0.28], "net_spin_μB": 0, "structure": "One Si lies between the sites, with 4 O at 1.64 to 1.69 Å. One Cl lies between the sites, with 2 O at 1.60 Å and 3 Zr at 2.84 to 3.01 Å. A 7-fold site of Zr is empty, 1.52 Å from the Si and 1.25 Å from the Cl. A 3-fold site of O is empty, 1.92 Å from the Si and 2.78 Å from the Cl. The two empty sites are 2.05 Å apart. Those two atoms are 2.73 Å apart. Of the host's other atoms, these have drawn apart: O–Zr from 2.15 to 3.01 Å.", "energy_eV": {"HSE06": 3036.378}, "of_which_Kumagai_Oba_correction_eV": 1.593, "nearest_atoms": ["Si 0.26 -0.57 -1.14", "Cl -0.62 -0.26 1.43", "O 0.51 0.82 1.75", "O -1.92 0.67 1.36", "O 1.34 -1.05 -0.01", "O -0.89 -1.72 -1.40", "O -0.76 0.78 -1.04", "O 1.06 0.06 -2.47", "O -1.79 -2.09 1.51", "Zr 2.69 2.34 -0.15", "Zr 0.01 2.04 -2.51", "O 1.76 2.80 -2.03", "O 1.80 -2.42 -2.23", "O 1.28 3.64 0.54", "O 0.79 -2.10 2.95", "Zr -0.90 2.06 3.06", "Zr -3.24 -0.90 2.53", "O -1.05 3.40 -1.25", "O 3.19 0.81 1.19", "Zr 2.18 -0.74 2.41"], "next_state_found": {"method": "HSE06", "higher_by_eV": {"HSE06": 0.25}, "net_spin_μB": 0, "structure": "One Cl lies between the sites, with 3 O at 1.60 to 1.98 Å and 2 Zr at 2.81 to 2.97 Å. One Si lies between the sites, with 4 O at 1.63 to 1.65 Å. A 7-fold site of Zr is empty, 2.09 Å from the Cl and 1.06 Å from the Si. A 3-fold site of O is empty, 1.83 Å from the Cl and 2.77 Å from the Si. The two empty sites are 2.05 Å apart. Those two atoms are 3.00 Å apart. Of the host's other atoms, these have drawn apart: Zr–O from 2.05 to 2.79 Å."}}, {"method": "HSE06", "charge": 4, "stable_for_fermi_levels_eV": null, "net_spin_μB": 1, "structure": "One Si lies 0.89 Å from a 7-fold site of Zr, with 4 O at 1.63 to 1.67 Å. One Cl lies between the sites, with 1 O at 1.66 Å and 2 Zr at 2.62 to 2.70 Å. Those two atoms are 2.60 Å apart. Of the host's other atoms, these have drawn apart: Zr–O from 2.07 to 2.78 Å. Its largest moments, in μB, are 0.68 on O and 0.29 on O.", "energy_eV": {"HSE06": 3036.71}, "of_which_Kumagai_Oba_correction_eV": 0.975}, {"method": "HSE06", "charge": 3, "stable_for_fermi_levels_eV": [0.28, 0.54], "net_spin_μB": 0, "structure": "One Si lies 0.92 Å from a 7-fold site of Zr, with 4 O at 1.63 to 1.69 Å and 1 Cl at 2.55 Å. One Cl lies 0.93 Å from a 3-fold site of O, with 1 O at 1.65 Å, 1 Si at 2.55 Å and 2 Zr at 2.66 to 2.68 Å. Those two atoms are 2.55 Å apart. Of the host's other atoms, these have drawn apart: O–Zr from 2.16 to 2.83 Å.", "energy_eV": {"HSE06": 3036.935}, "of_which_Kumagai_Oba_correction_eV": 0.504, "nearest_atoms": ["Si 0.68 -0.76 -0.75", "Cl -0.68 0.76 0.75", "O -0.76 -1.51 -0.85", "O 1.84 -1.50 -1.68", "O -0.81 0.73 2.40", "O 1.38 -1.21 0.70", "O 0.14 0.56 -1.65", "Zr 0.52 2.48 2.38", "Zr -2.31 2.78 0.07", "O -3.33 1.10 1.34", "O 1.99 1.34 1.48", "O 2.57 1.26 -1.45", "O -1.33 3.31 1.89", "O -2.78 1.19 -1.27", "O -1.39 -1.86 1.92"], "next_state_found": {"method": "HSE06", "higher_by_eV": {"HSE06": 0.09}, "net_spin_μB": 0, "structure": "One Si lies 0.87 Å from a 7-fold site of Zr, with 4 O at 1.65 to 1.70 Å. One Cl lies 0.70 Å from a 3-fold site of O, with 1 O at 1.63 Å and 3 Zr at 2.56 to 3.21 Å. Those two atoms are 2.56 Å apart."}}, {"method": "HSE06", "charge": 2, "stable_for_fermi_levels_eV": null, "net_spin_μB": 1, "structure": "One Si lies 0.68 Å from a 7-fold site of Zr, with 5 O at 1.71 to 1.86 Å and 1 Cl at 2.33 Å. One Cl lies 0.32 Å from a 3-fold site of O, with 1 Si at 2.33 Å, 2 Zr at 2.52 to 2.55 Å and 9 O at 2.65 to 3.04 Å. Those two atoms are 2.33 Å apart. Its largest moments, in μB, are 0.78 on O.", "energy_eV": {"HSE06": 3037.55}, "of_which_Kumagai_Oba_correction_eV": 0.176}, {"method": "HSE06", "charge": 1, "stable_for_fermi_levels_eV": [0.54, 4.9], "net_spin_μB": 0, "structure": "One Si lies 0.69 Å from a 7-fold site of Zr, with 5 O at 1.71 to 1.85 Å and 1 Cl at 2.34 Å. One Cl lies 0.32 Å from a 3-fold site of O, with 1 Si at 2.34 Å, 2 Zr at 2.51 to 2.53 Å and 9 O at 2.71 to 3.06 Å. Those two atoms are 2.34 Å apart.", "energy_eV": {"HSE06": 3038.009}, "of_which_Kumagai_Oba_correction_eV": 0.012, "nearest_atoms": ["Si 0.59 0.86 -0.54", "Cl -0.59 -0.86 0.54", "O 1.53 2.01 -1.38", "O -0.98 1.66 -0.48", "O 1.20 1.55 0.99", "O -0.13 0.01 -1.98", "O 1.89 -0.43 -0.84", "Zr -2.63 -2.31 0.38", "Zr 0.09 -1.84 2.78", "O 1.74 -0.92 1.94", "O -1.68 -2.88 2.22", "O -1.18 -0.34 3.38", "O -3.12 -0.75 -1.01"], "next_state_found": {"method": "HSE06", "higher_by_eV": {"HSE06": 0.05}, "net_spin_μB": 0, "structure": "One Cl lies 0.47 Å from a 4-fold site of O, with 1 Si at 2.44 Å, 3 Zr at 2.57 to 2.67 Å and 8 O at 2.62 to 3.07 Å. One Si lies 0.79 Å from a 7-fold site of Zr, with 4 O at 1.64 to 1.72 Å and 1 Cl at 2.44 Å. Those two atoms are 2.44 Å apart."}}, {"method": "HSE06", "charge": 0, "stable_for_fermi_levels_eV": null, "net_spin_μB": 1, "structure": "One Si lies 0.68 Å from a 7-fold site of Zr, with 5 O at 1.72 to 1.85 Å and 1 Cl at 2.35 Å. One Cl lies 0.30 Å from a 3-fold site of O, with 1 Si at 2.35 Å, 2 Zr at 2.54 Å and 9 O at 2.70 to 3.08 Å. Those two atoms are 2.35 Å apart. Its largest moments, in μB, are 0.35 on Zr.", "energy_eV": {"HSE06": 3043.02}, "of_which_Kumagai_Oba_correction_eV": 0}, {"method": "HSE06", "charge": -1, "stable_for_fermi_levels_eV": [4.9, 5.29], "net_spin_μB": 0, "structure": "One Cl lies 0.96 Å from a 3-fold site of O, with 3 Zr at 2.54 to 2.83 Å, 1 Si at 2.69 Å and 8 O at 2.75 to 2.99 Å. One Si lies between the sites, with 3 O at 1.68 to 1.78 Å. A 7-fold site of Zr is empty, 1.91 Å from the Cl and 1.62 Å from the Si. Those two atoms are 2.70 Å apart.", "energy_eV": {"HSE06": 3047.812}, "of_which_Kumagai_Oba_correction_eV": 0.127, "nearest_atoms": ["Cl -0.23 1.36 -0.49", "Si -0.33 -0.97 0.86", "O -1.13 -1.43 -0.55", "O 1.10 -1.90 1.01", "O -1.36 -2.06 1.83", "O 1.80 -2.08 -1.67", "O 2.37 0.89 -1.55", "Zr -2.52 2.34 0.00", "O 1.92 0.84 1.45", "O -0.05 0.06 -2.91", "Zr 0.15 1.65 2.21", "O -1.30 3.89 -0.64", "Zr 1.01 1.77 -3.00", "O 1.23 3.38 1.04", "O -1.26 0.49 3.23", "O 1.63 3.37 -1.60", "Zr 0.19 -3.51 2.32", "O -3.03 0.76 -1.36"], "next_state_found": {"method": "HSE06", "higher_by_eV": {"HSE06": 0.28}, "net_spin_μB": 0, "structure": "One Cl lies 0.38 Å from a 3-fold site of O, with 2 Zr at 2.39 to 2.52 Å, 1 Si at 2.47 Å and 7 O at 2.74 to 3.08 Å. One Si lies 0.69 Å from a 7-fold site of Zr, with 3 O at 1.76 to 1.83 Å and 1 Cl at 2.47 Å. Those two atoms are 2.47 Å apart."}}], "search": {"charges_tried": [-5, -4, -3, -2, -1, 0, 1, 2, 3, 4, 5, 6, 7], "r2SCAN_relaxations_in_the_small_cell": 874, "r2SCAN_relaxations_in_the_main_cell": 103, "HSE06_relaxations": 54}, "host_crystal": {"lattice": "relaxed in r²SCAN", "primitive_cell_Å": ["5.1540 0.0000 -0.0098", "0.0000 5.2256 0.0000", "-0.8618 0.0000 5.2606"], "atoms_Å": ["Zr 0.9036 0.2201 1.5249", "Zr 3.3885 5.0055 3.7259", "Zr 3.8195 2.8328 1.0956", "Zr 0.4727 2.3927 4.1552", "O -0.1904 3.8812 2.7459", "O 4.4826 1.3444 2.5049", "O 4.0516 1.2684 5.1352", "O 0.2405 3.9572 0.1156", "O 1.6574 0.8734 3.4432", "O 2.6348 4.3522 1.8076", "O 2.2039 3.4861 4.4379", "O 2.0883 1.7394 0.8129"], "static_permittivity_in_r2SCAN_xx_yy_zz": [22.5, 21.0, 16.8], "supercells": {"small": {"atoms": 72, "nearest_image_Å": 9.6}, "main": {"atoms": 144, "nearest_image_Å": 12.5, "matrix": [[-1, -2, -1], [1, -2, 1], [-2, 1, 1]], "k_point": [0.23, -0.23, 0.208]}, "large": {"atoms": 288, "nearest_image_Å": 16}}}, "notes_on_the_results": {"notes_with_values_in_HSE06_unless_they_name_another_method": ["The perfect crystal may itself gain by joining two O atoms where the Fermi level is near the valence band, so values there may be those of a metastable host.", "Cl_O–Si_Zr(+5) is metastable: in r²SCAN the same atoms are 0.87 eV lower as another defect, which isn't counted and wasn't itself searched. There: One O lies between the sites, with 1 Si at 1.62 Å, 2 Zr at 2.16 to 2.49 Å and 5 O at 2.48 to 2.77 Å. One Si lies between the sites, with 4 O at 1.62 to 1.67 Å and 1 Zr at 2.87 Å. One Cl lies 0.85 Å from a 7-fold site of Zr, with 2 O at 1.61 to 1.62 Å and 3 Zr at 2.94 to 3.17 Å. A 3-fold site of O is empty, 1.23 Å from the O, 2.52 Å from the Si and 4.50 Å from the Cl. A 3-fold site of O is empty, 1.72 Å from the O, 2.39 Å from the Si and 2.35 Å from the Cl. The two empty sites are 2.80 Å apart.", "Cl_O–Si_Zr(+5) fits a point charge poorly, so its correction may be off by 0.2 eV, by a rough estimate.", "As the cell gives it, Cl_O–Si_Zr would also take the charge -2 and -3 within 0.3 eV of the conduction band. That isn't counted, as those electrons may be the host's own, and so may those of any level as near to that band.", "Cl_O–Si_Zr(+3) has a state in which atoms of the host have joined or left their sites, which isn't counted, whether the host or a guest holds the further holes. It would lie under the less positive charges for a Fermi level below 0.95 eV. The state that is given lies 0.83 eV above it.", "Cl_O–Si_Zr(+4) has a state in which atoms of the host have joined or left their sites, which isn't counted, whether the host or a guest holds the further holes. It would lie under the less positive charges for a Fermi level below 0.50 eV.", "Cl_O–Si_Zr(+5) has a state in which atoms of the host have joined or left their sites, which isn't counted, whether the host or a guest holds the further holes. It would lie under the less positive charges for a Fermi level below 0.82 eV. The state that is given lies 1.63 eV above it.", "Cl_O(+3) has a state in which atoms of the host have joined or left their sites, which isn't counted, whether the host or a guest holds the further holes. It would lie under the less positive charges for a Fermi level below 0.85 eV. The state that is given lies 0.54 eV above it.", "Cl_O(+5) has a state in which atoms of the host have joined or left their sites, which isn't counted, whether the host or a guest holds the further holes. It would lie under the less positive charges for a Fermi level below 0.43 eV.", "Si_Zr(-2) has more electrons than such parts usually hold, near the conduction band, so some may be the host's own.", "In HSE06 the host traps a hole by itself, 0.21 eV from the band's edge, so a further one that a defect holds no more than 0.05 eV deeper isn't counted."]}, "run_times": ["search of many r²SCAN relaxations, four at a time, in the small cell, 16 runs (72 atoms): 758 to 2,218 s each on 16 vCPUs (AMD EPYC, Intel Xeon).", "r²SCAN relaxation, in the main cell, 112 runs: 39 to 517 s each on 8 vCPUs (AMD EPYC, Intel Xeon).", "HSE06 band edges, in the primitive cell (12 atoms): 15 s on 32 vCPUs (AMD EPYC).", "r²SCAN band edges, in the primitive cell, 2 runs (12 atoms): 4 to 33 s each on 32 vCPUs (AMD EPYC).", "HSE06 relaxation, in the main cell, 55 runs: 7 to 39 s each on one H100.", "r²SCAN relaxation, in the large cell, 8 runs: 4 to 12 s each on one H100.", "PBE0 relaxation, in the main cell, 8 runs: 6 to 13 s each on one H100.", "PBE0 band edges, in the primitive cell (12 atoms): 13 s on 32 vCPUs (AMD EPYC).", "HSE06 band edges, in the primitive cell (12 atoms): 33 s on 16 vCPUs (Intel Xeon).", "PBE0 band edges, in the primitive cell (12 atoms): 25 s on 16 vCPUs (Intel Xeon)."]}